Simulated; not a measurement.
{"formula": "Sc3Au2", "space_group": "P4/mbm", "property": "Bader charges", "method": {"name": "r²SCAN, with Bader's analysis of the density", "program": "our DFT code", "known_error": "In our tests on over 100 crystals, our DFT code's and VASP's mean charges of an element differed by 0.01 e in the median, and by about 0.3 e at most, in perchlorates, where our DFT code's match a calculation with all the electrons."}, "notes": ["Sites are numbered by element in the order of the structure's list, and are given only where an element's atoms differ by 0.05 e or more.", "A Bader charge is not an oxidation state: in a salt it's usually smaller, and in an alloy it also counts how the atoms share the space.", "Our own script averages the atoms' charges, and gives any maximum of the density on a bond between two like atoms of a non-metal or metalloid to those atoms.", "Electrons between the atoms, as in an electride, count as an atom's unless the density has a maximum there.", "The values leave out spin–orbit coupling."], "caution": "The crystal's structure or ground state is in some doubt; see the notes after the results.", "values": {"mean_charges_e": {"Sc": 1.44, "Au": -2.16}, "charges_of_unlike_sites_e": {"Sc1": 1.16, "Sc2": 1.58}, "mean_basin_volumes_Å3": {"Sc": 13.3, "Au": 32.1}}, "structure": {"cell": {"a": 7.779, "c": 3.444}, "sites": [["Sc", "2a", 0, 0, 0], ["Sc", "4h", 0.1614, 0.6614, 0.5], ["Au", "4g", 0.3632, 0.8632, 0]], "relaxed_in": "r²SCAN", "starting_structure": "a calculated one from the Alexandria database"}, "ground_state": {"method": "r²SCAN", "program": "our DFT code", "energy_above_hull_meV_per_atom": 57, "magnetic_order": "antiferromagnetic"}, "notes_on_the_results": {"notes": ["The remaining notes are on the crystal's structure and ground state.", "DFT often gives a metal weak moments that the real one lacks, so this one's may not be real."]}, "run_times": {"this_property": ["Our DFT code, r²SCAN single point with Bader charges (10 atoms, 448 k-points, spin-polarised): 50 s on 16 vCPUs (AMD EPYC)."]}}